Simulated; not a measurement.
{"formula": "BaH2", "space_group": "Pnma", "property": "relaxed structure and ground state", "method": {"name": "r²SCAN", "program": "dft", "in_general": "The crystal is relaxed with density functional theory in a plane-wave PAW code, using r²SCAN, a meta-GGA functional, with spin. DFT starts from a learned potential's guess (PET-MAD or PET-OMat) where that lies near the starting structure, and from the starting structure too where the guess goes far. A few collinear magnetic orders are tried wherever a moment survives, and the relaxation keeps the starting symmetry unless such an order lowers it. All this is at 0 K, for perfectly ordered crystals, without zero-point energy, spin–orbit coupling, a Hubbard U or long-range dispersion forces."}, "values": {"volume_Å3_per_atom": 18.51, "density_g_per_cm3": 4.17, "formation_energy_eV_per_atom": -0.637, "cohesive_energy_eV_per_atom": 2.87, "band_gap_eV": 3.3, "least_direct_gap_eV": 3.84, "magnetic_order": "none"}, "structure": {"cell": {"a": 6.806, "b": 4.147, "c": 7.867}, "sites": [["Ba", "4c", 0.2394, 0.25, 0.1136], ["H", "4c", 0.3545, 0.25, 0.4292], ["H", "4c", 0.4712, 0.25, 0.8197]], "relaxed_in": "r²SCAN", "starting_structure": "a measured one from the Crystallography Open Database", "before_relaxation": {"space_group": "Pnma", "cell": {"a": 6.792, "b": 4.168, "c": 7.858}, "sites": [["Ba", "4c", 0.2397, 0.25, 0.1114], ["H", "4c", 0.354, 0.25, 0.4135], ["H", "4c", 0.457, 0.25, 0.826]]}}, "measured": ["Measured at an unlisted temperature: a = 6.792 Å, b = 4.168 Å and c = 7.858 Å (Zeitschrift für Kristallographie 209, 458, 1994; COD 8103886). The relaxed volume is 0.2% smaller. In the measured cell, the relaxed fractional coordinates put every atom but H within 0.02 Å of its measured place, and every H within 0.13 Å. A measured place of H is often rough, above all where it was found with X-rays, which hardly see H and put it too near the atom that it is bonded to."], "notes_on_the_results": {"notes": ["Relaxed BaH₂: space group Pnma, 12 atoms in the primitive cell, 18.51 Å³ per atom, 4.17 g/cm³", "Neighbours: Ba has 9 H at 2.60 to 3.00 Å. H1 has 4 Ba (1 at 2.60, 2 at 2.61 and 1 at 2.64 Å). H2 has 5 Ba (1 at 2.80, 2 at 2.91 and 2 at 3.00 Å).", "Formation energy: −0.637 eV per atom, from bcc Ba (space group Im-3m) and H₂ molecules.", "Magnetism: no moments survive from a start with parallel spins.", "Band gap (r²SCAN): 3.30 eV, indirect, from a point near k = (0.27, 0, 0) to a point near k = (0.4, 0.33, 0). The least direct gap is 3.84 eV, at a point near k = (0.4, 0.33, 0). Here k is in the reciprocal axes of the conventional cell."]}, "run_times": {"this_calculation": ["r²SCAN single point, 2 runs (12 atoms): 7 s (54 k-points, spin-polarised) and 8 s (168 k-points) on 4 vCPUs.", "r²SCAN relaxation (12 atoms, 54 k-points, 4 steps): 9 s on 4 vCPUs (AMD EPYC).", "r²SCAN single point with band energies (12 atoms, 54 k-points, bands at 86 k-points): 5 s on 16 vCPUs (AMD EPYC).", "r²SCAN single point with band energies, 2 runs (12 atoms, 54 k-points): 8 s (bands at 8 k-points) and 11 s (bands at 41 k-points) on 4 vCPUs (AMD EPYC).", "Together these used 4.2 vCPU-minutes."]}}